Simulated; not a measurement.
{"formula": "LaY2Al6", "space_group": "P6/mmm", "property": "optical response and colour of a metal", "method": {"name": "r²SCAN", "program": "dft", "known_error": "In our tests on 21 metals, its reflectance near 633 nm missed the measured one by 4 percentage points in the median, but by 19 to 28 in copper, TiN and AuAl₂, and in an earlier test by 38 in VN."}, "notes": ["The spectrum is that of independent particles, without local fields or spin–orbit coupling. The free electrons' damping isn't calculated, but taken as 0.1 eV. The transitions between bands are smeared by 0.1 eV, and their lifetimes, which would smooth peaks and dips, are left out.", "A reflectance is a flat surface's at normal incidence, and the colour is that of its mirror reflection in daylight. They and ε are means over polarisations. The film is free-standing and has that mean ε, and the sunlight is AM1.5G. The sphere is far smaller than the wavelength, and a value for a range is a mean over photon energy. The dip is the lowest clear local minimum from 390 to 750 nm, and its place is only rough.", "r²SCAN misplaces the f levels of La, so the transitions from or to them are unreliable.", "The lowest plasmon is taken as the first energy at which ε₁ rises through zero with an ε₂ under 2, or under 5 if that zero is sharp. The strongest peak of energy loss can lie far higher. Over 8 eV ε₁ often grazes zero, so the plasmon can be many eV wide, and another zero could have counted. Its energy hasn't been tested against measurement."], "values": {"unscreened_plasma_energy_of_free_electrons_eV": 4.28, "least_unscreened_plasma_energy_over_polarisations_eV": 3.6, "polarisation_of_plasmon_and_onset": "along c", "lowest_plasmon_eV": 14.01, "interband_onset_eV": null, "reflectance_percent": {"450 nm": 56, "550 nm": 55, "633 nm": 54, "650 nm": 54}, "permittivity_at_633_nm": {"ε1": 4.6, "ε2": 25}, "dip_in_reflectance": {"wavelength_nm": 420, "reflectance_percent": 54}, "interband_ε2": {"0.5 eV": 17, "0.75 eV": 27, "1 eV": 28, "1.25 eV": 25, "1.5 eV": 22, "2 eV": 25, "3 eV": 16, "5 eV": 7.9}, "colour_CIELAB": {"L*": 79, "a*": -1, "b*": -1, "C*": 1}, "sunlight_absorbed_by_an_opaque_piece_percent": 44, "daylight_through_a_10_nm_film_percent": 19, "width_of_hyperbolic_range_eV": 0.0, "absorption_of_a_small_sphere_in_water_um2_per_um3": {"400 to 700 nm": 13, "700 to 1350 nm": 5.0}, "mean_interband_ε2_from_800_to_2500_nm": 25}, "structure": {"cell": {"a": 7.908, "c": 3.68}, "sites": [["La", "1a", 0, 0, 0], ["Y", "2c", "1/3", "2/3", 0], ["Al", "6k", 0.3364, 0, 0.5]], "relaxed_in": "r²SCAN", "starting_structure": "a calculated one from the Alexandria database"}, "ground_state": {"method": "r²SCAN", "program": "dft", "energy_above_hull_meV_per_atom": 56, "magnetic_order": "none"}, "notes_on_the_results": {"notes": ["The free electrons' plasma energy is 4.28 eV (3.6 across c and 5.4 along c). The plasmon is given for light polarised along c, where the crystal conducts best. That polarisation's ε₁ first rises through zero at 1.62 eV, but with an ε₂ of 24 that is too damped to count as a plasmon. The lowest zero that is sharp, or has little loss, is the plasmon at 14.01 eV.", "Up to 8 eV, the mean ε₂ of the transitions between bands has a local peak of 29 at 0.9 eV. For light polarised along c, the ε₂ of the transitions between bands is already over 1 at 0.3 eV, the lowest energy that is looked at, so no onset is given. A clear window, in which it stays under 1 just above the plasmon, is looked for only where the plasmon lies under 5 eV.", "At 633 nm, depending on the polarisation, it reflects 53% across c and 57% along c, a contrast of 4 points.", "The absorption of a small sphere of it in water has no strong, clear peak between 0.5 and 5 eV, but rises to 68 μm² per μm³ by 5 eV. The sphere's plasmon needs ε₁ near −3.5 and a small ε₂.", "From 2.04 eV to 3.18 eV, ε₁ is negative for one polarisation and positive for another, and that is the widest of several such stretches. But to count as hyperbolic it has to be larger in size than ε₂ in both, and no such range is 0.05 eV wide. Within that stretch it comes nearest at 2.36 eV, where ε is 3.4 + 20i across c and −7.2 + 27i along c."]}, "run_times": {"this_property": ["r²SCAN single point with independent-particle optics (9 atoms, 432 k-points, 107 bands, k·p interpolation between the k-points): 61 s on 4 vCPUs (AMD EPYC)."]}}